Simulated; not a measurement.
{"series": "Dopants on 1.39% of the Zn sites of ZnO (5.9×10²⁰ cm⁻³)", "what_changes": "the dopant", "about": "These values are gathered from the members' own records, and the series may have further members that aren't given here. A pair of members is compared in the methods that have both. The methods disagree on it if two put it in opposite orders, each by more than any stated margin, and it's otherwise too close to tell if one is within that margin. Signs are counted likewise. A percentage is null where the mean size is within the margin. Agreement between methods doesn't show that they're right.", "quantities": [{"quantity": "free electrons for each dopant, with holes negative", "methods_and_checks": ["Plane-wave PAW calculations in VASP 6.6.1 (our patched build) of ordered supercells with the undoped lattice, on r²SCAN's structures (with rVV10 in a layered host), with no spin–orbit coupling. Our own script unfolds their bands onto the host's."], "agreement": {"margin": 0.15, "all methods": {"on_each_pair's_order": {"agree": 273, "disagree": 0, "too_close_to_tell": 133}}, "r²SCAN against TASK": {"on_each_pair's_order": {"agree": 273, "disagree": 0, "too_close_to_tell": 133}, "mean_difference": 0.0, "mean_absolute_difference_as_percent_of_the_mean_size": 0.0}, "LAK against TASK": {"on_each_pair's_order": {"agree": 273, "disagree": 0, "too_close_to_tell": 133}, "mean_difference": 0.0, "mean_absolute_difference_as_percent_of_the_mean_size": 0.0}}}, {"quantity": "the gap between the cell's own filled and empty bands, at the undoped lattice, in eV", "methods_and_checks": ["Plane-wave PAW calculations in VASP 6.6.1 (our patched build) of ordered supercells with the undoped lattice, on r²SCAN's structures (with rVV10 in a layered host), with no spin–orbit coupling. Our own script unfolds their bands onto the host's. It's over the k-points that were run, and counts the dopant's own bands. It's negative where they overlap, and isn't given where the carriers are clearly free or a band is partly filled."], "agreement": {"margin": 0.01, "all methods": {"on_each_pair's_order": {"agree": 31, "disagree": 0, "too_close_to_tell": 5}}, "LAK against TASK": {"on_each_pair's_order": {"agree": 31, "disagree": 0, "too_close_to_tell": 5}, "mean_difference": -0.547, "mean_absolute_difference_as_percent_of_the_mean_size": 35.1}, "r²SCAN against TASK": {"on_each_pair's_order": {"agree": 23, "disagree": 0, "too_close_to_tell": 5}, "mean_difference": -0.776, "mean_absolute_difference_as_percent_of_the_mean_size": 44.6}}}, {"quantity": "the change in the gap between the host's band edges, at the undoped lattice, in eV", "methods_and_checks": ["Plane-wave PAW calculations in VASP 6.6.1 (our patched build) of ordered supercells with the undoped lattice, on r²SCAN's structures (with rVV10 in a layered host), with no spin–orbit coupling. Our own script unfolds their bands onto the host's. None of these functionals has the carriers' dynamical screening, which narrows a real doped crystal's gap, and only the hybrid has part of their exchange. The gap's narrowing by carriers missed our check: for Si in β-Ga₂O₃ and Zn in GaAs, HSE06 gave only about 12% of that inferred from measurements, and the meta-GGAs about 5%. For 11 isovalent dopants in tetrahedral hosts and In₂O₃, HSE06's change of gap, with the lattice free, always had the measured sign, and a median error of 0.02 eV, or 18% (15 to 34% in the meta-GGAs). It missed our check on the differences between one host's dopants. The array's shape matters. For 147 dopants in two shapes of cell, scaled to one concentration, r²SCAN's change of gap differed by a median of 0.012 eV (28% of it), and for one in ten by over 0.04 eV, or more than its own size. The edges are the host's own, at Γ and at Γ, and each is the mean of any states that the dopant splits, at one k-point of the cell. Its own states, a split-off one or another valley may lie further into the gap."], "agreement": {"margin": 0.01, "all methods": {"on_each_pair's_order": {"agree": 281, "disagree": 3, "too_close_to_tell": 67}}, "r²SCAN against TASK": {"on_each_pair's_order": {"agree": 295, "disagree": 0, "too_close_to_tell": 56}, "mean_difference": 0.0281, "mean_absolute_difference_as_percent_of_the_mean_size": 51.2}, "LAK against TASK": {"on_each_pair's_order": {"agree": 283, "disagree": 3, "too_close_to_tell": 65}, "mean_difference": 0.0308, "mean_absolute_difference_as_percent_of_the_mean_size": 56.1}}}, {"quantity": "the change in the gap once the lattice is free, in eV", "methods_and_checks": ["Plane-wave PAW calculations in VASP 6.6.1 (our patched build) of ordered supercells with the undoped lattice, on r²SCAN's structures (with rVV10 in a layered host), with no spin–orbit coupling. Our own script unfolds their bands onto the host's. None of these functionals has the carriers' dynamical screening, which narrows a real doped crystal's gap, and only the hybrid has part of their exchange. The gap's narrowing by carriers missed our check: for Si in β-Ga₂O₃ and Zn in GaAs, HSE06 gave only about 12% of that inferred from measurements, and the meta-GGAs about 5%. For 11 isovalent dopants in tetrahedral hosts and In₂O₃, HSE06's change of gap, with the lattice free, always had the measured sign, and a median error of 0.02 eV, or 18% (15 to 34% in the meta-GGAs). It missed our check on the differences between one host's dopants. The array's shape matters. For 147 dopants in two shapes of cell, scaled to one concentration, r²SCAN's change of gap differed by a median of 0.012 eV (28% of it), and for one in ten by over 0.04 eV, or more than its own size. The edges are the host's own, at Γ and at Γ, and each is the mean of any states that the dopant splits, at one k-point of the cell. Its own states, a split-off one or another valley may lie further into the gap. To that is added the undoped host's change of gap, in r²SCAN, under the strain that would free the doped cell."], "agreement": {"margin": 0.01, "all methods": {"on_each_pair's_order": {"agree": 296, "disagree": 3, "too_close_to_tell": 52}}, "r²SCAN against TASK": {"on_each_pair's_order": {"agree": 306, "disagree": 1, "too_close_to_tell": 44}, "mean_difference": 0.028, "mean_absolute_difference_as_percent_of_the_mean_size": 50.6}, "LAK against TASK": {"on_each_pair's_order": {"agree": 297, "disagree": 3, "too_close_to_tell": 51}, "mean_difference": 0.0308, "mean_absolute_difference_as_percent_of_the_mean_size": 55.4}}}, {"quantity": "the lattice's mean linear strain over the dopants' density, in Å³", "methods_and_checks": ["r²SCAN in VASP 6.6.1 (our patched build): the stress of an ordered supercell, relaxed at the undoped lattice, over the host's stiffness. Against measured lattices, for 17 dopants in Si, Ge, diamond, GaAs, GaSb and two oxides, the median error in the strain over the dopants' density was 0.25 Å³, or 9%, with every sign right, which passed our check. In those oxides, Nb's in SrTiO₃ was 1% too large, and Sn's in In₂O₃ 37% too small. It has no layered host."]}, {"quantity": "the scattering potential for electrons, in eV Å³", "methods_and_checks": ["Plane-wave PAW calculations in VASP 6.6.1 (our patched build) of ordered supercells with the undoped lattice, on r²SCAN's structures (with rVV10 in a layered host), with no spin–orbit coupling. Our own script unfolds their bands onto the host's. The array folds host states near the conduction edge onto each other, and the dopant's self-consistent potential mixes them. The scattering potential is the root-mean-square matrix element between those that first become nearly level, about 0.54 eV from the edge and 0.40 Å⁻¹ apart, times the cell's volume. Where a second band is nearly level at the same wavevector, the mean includes the element with it too, which may be zero by symmetry. In the Born approximation the rate of scattering between them goes as its square. It isn't a mobility, and says nothing of scattering between other states. It's left out where the dopant mixes them strongly with further levels. It hasn't been checked against measurements."], "agreement": {"margin": 10.0, "all methods": {"on_each_pair's_order": {"agree": 240, "disagree": 4, "too_close_to_tell": 81}}, "r²SCAN against TASK": {"on_each_pair's_order": {"agree": 248, "disagree": 4, "too_close_to_tell": 73}, "mean_difference": -14.5, "mean_absolute_difference_as_percent_of_the_mean_size": 22.7}, "LAK against TASK": {"on_each_pair's_order": {"agree": 248, "disagree": 1, "too_close_to_tell": 76}, "mean_difference": -8.12, "mean_absolute_difference_as_percent_of_the_mean_size": 15.9}}}, {"quantity": "the Fermi level's depth into the conduction band, in eV", "methods_and_checks": ["Plane-wave PAW calculations in VASP 6.6.1 (our patched build) of ordered supercells with the undoped lattice, on r²SCAN's structures (with rVV10 in a layered host), with no spin–orbit coupling. Our own script unfolds their bands onto the host's. The rise of the absorption edge, or of the Fermi level over the valence edge, missed our check: for 10 donors in oxides and GaN, HSE06's was always above the measured one, by a median of 0.24 eV, or 82%, and the meta-GGAs' by 0.23 to 0.29 eV. It had the right order in 39 of the 41 pairs of one lab's samples that differ by over 0.05 eV. Between two shapes of cell, for 120 donors and acceptors in r²SCAN, the dopant's effect on the Fermi level differed by a median of 0.006 eV (2% of its depth), and for one in ten by over 0.04 eV (9%). Its effect on the mass differed by under 4% of the mass for nine in ten."], "agreement": {"margin": 0.03, "all methods": {"on_each_pair's_order": {"agree": 143, "disagree": 0, "too_close_to_tell": 66}}, "LAK against TASK": {"on_each_pair's_order": {"agree": 131, "disagree": 0, "too_close_to_tell": 59}, "mean_difference": 0.0346, "mean_absolute_difference_as_percent_of_the_mean_size": 3.9}, "r²SCAN against TASK": {"on_each_pair's_order": {"agree": 120, "disagree": 0, "too_close_to_tell": 51}, "mean_difference": 0.0657, "mean_absolute_difference_as_percent_of_the_mean_size": 7.3}}}, {"quantity": "the electrons' optical mass, in free electron masses", "methods_and_checks": ["Plane-wave PAW calculations in VASP 6.6.1 (our patched build) of ordered supercells with the undoped lattice, on r²SCAN's structures (with rVV10 in a layered host), with no spin–orbit coupling. Our own script unfolds their bands onto the host's. The masses missed our check against measured plasma energies: for 10 pairs of host and dopant, HSE06's median error was 32%, and the meta-GGAs' 19 to 34%. In HSE06, Mo in In₂O₃ got no mass, and counts as a miss. P in Ge was within 1%, Sn in In₂O₃ about 10% too light, C in GaAs 45% too heavy, and Nb in SrTiO₃ 65% too light. Two labs' masses for Al in ZnO themselves differ by a factor of 1.8. Between two shapes of cell, for 120 donors and acceptors in r²SCAN, the dopant's effect on the Fermi level differed by a median of 0.006 eV (2% of its depth), and for one in ten by over 0.04 eV (9%). Its effect on the mass differed by under 4% of the mass for nine in ten."], "agreement": {"margin": 0.04, "all methods": {"on_each_pair's_order": {"agree": 108, "disagree": 0, "too_close_to_tell": 122}}, "r²SCAN against LAK": {"on_each_pair's_order": {"agree": 111, "disagree": 0, "too_close_to_tell": 99}, "mean_difference": -0.00152, "mean_absolute_difference_as_percent_of_the_mean_size": 0.5}, "TASK against LAK": {"on_each_pair's_order": {"agree": 95, "disagree": 0, "too_close_to_tell": 115}, "mean_difference": -0.00338, "mean_absolute_difference_as_percent_of_the_mean_size": 1.0}}}, {"quantity": "the electrons' optical mass over that of the undoped host's rigid bands with as many, less one, in %", "methods_and_checks": ["Plane-wave PAW calculations in VASP 6.6.1 (our patched build) of ordered supercells with the undoped lattice, on r²SCAN's structures (with rVV10 in a layered host), with no spin–orbit coupling. Our own script unfolds their bands onto the host's. Between two shapes of cell, for 120 donors and acceptors in r²SCAN, the dopant's effect on the Fermi level differed by a median of 0.006 eV (2% of its depth), and for one in ten by over 0.04 eV (9%). Its effect on the mass differed by under 4% of the mass for nine in ten."], "agreement": {"margin": 8.0, "all methods": {"on_each_pair's_order": {"agree": 14, "disagree": 0, "too_close_to_tell": 216}}, "r²SCAN against LAK": {"on_each_pair's_order": {"agree": 17, "disagree": 0, "too_close_to_tell": 193}, "mean_difference": -0.0476, "mean_absolute_difference_as_percent_of_the_mean_size": null}, "TASK against LAK": {"on_each_pair's_order": {"agree": 13, "disagree": 0, "too_close_to_tell": 197}, "mean_difference": 0.0476, "mean_absolute_difference_as_percent_of_the_mean_size": null}}}, {"quantity": "the rise of the vertical absorption edge with electrons, at the undoped lattice, in eV", "methods_and_checks": ["Plane-wave PAW calculations in VASP 6.6.1 (our patched build) of ordered supercells with the undoped lattice, on r²SCAN's structures (with rVV10 in a layered host), with no spin–orbit coupling. Our own script unfolds their bands onto the host's. None of these functionals has the carriers' dynamical screening, which narrows a real doped crystal's gap, and only the hybrid has part of their exchange. The rise of the absorption edge, or of the Fermi level over the valence edge, missed our check: for 10 donors in oxides and GaN, HSE06's was always above the measured one, by a median of 0.24 eV, or 82%, and the meta-GGAs' by 0.23 to 0.29 eV. It had the right order in 39 of the 41 pairs of one lab's samples that differ by over 0.05 eV."], "agreement": {"margin": 0.03, "all methods": {"on_each_pair's_order": {"agree": 179, "disagree": 0, "too_close_to_tell": 51}}, "r²SCAN against LAK": {"on_each_pair's_order": {"agree": 168, "disagree": 0, "too_close_to_tell": 42}, "mean_difference": 0.0298, "mean_absolute_difference_as_percent_of_the_mean_size": 2.8}, "TASK against LAK": {"on_each_pair's_order": {"agree": 165, "disagree": 0, "too_close_to_tell": 45}, "mean_difference": -0.0724, "mean_absolute_difference_as_percent_of_the_mean_size": 6.8}}}]}